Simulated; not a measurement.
{"step": "CH2NH* → CH2* + NH*", "face": "HfSi(210)", "about": "Part of a network of reactions for the thermal atomic layer deposition of HfSi on itself. The slab was cut from the crystal at rev-vdW-DF2's lattice (a = 6.878, b = 3.778, c = 5.234 Å), and is 6.0 Å thick, with its lowest 42% of atoms held and Si outermost. In rev-vdW-DF2 it had the lowest surface energy of 39 endings of 9 low-index faces that aren't polar, each in its smallest cell, at chemical potentials midway between those of the film's equilibria with its two neighbouring solids. In rev-vdW-DF2's tests of this slab with Cl, CO and an adatom, a finer k-mesh than the energies' moved an energy of adsorption by up to 0.004 eV (0.2%), a wider cell (where the site was the same) by 0.009 eV (0.5%), and more held layers by 0.07 eV (4.1%), where the percentages are of those energies' mean size.", "method": "Plane-wave PAW DFT in our DFT code. rev-vdW-DF2 made the structures and vibrations, from starts that learned potentials proposed, and r²SCAN+rVV10, optB88-vdW and RPBE are single points on those structures. optB88-vdW is close kin to rev-vdW-DF2, so their agreement shows little, and RPBE has no dispersion, so it binds large fragments too weakly. A star marks what is adsorbed. Each fragment is alone in its cell on a clean face, where a film that grows is crowded and rough. Energies are electronic, with no zero-point energy unless they say so. The slab is Hf24Si24, with its lowest 20 atoms held, in a cell of 1.07 nm² by 22.5 Å, with a dipole correction. Its k-mesh is 2×2 shifted for structures and 3×3 for energies, which are extrapolated from a Gaussian smearing of 0.2 eV. Each energy had a search for lower electronic states. rev-vdW-DF2's also tested for a magnet, and the other methods have spin only where it found one. Wavenumbers are with the slab held still, so by the reduced mass the stretch of a bond to one of its atoms is too low, by up to about half where that atom is much the lighter. Reactants and products are each at their lowest found, and apart, from runs that aren't among those timed here. Free molecules and solids were relaxed in rev-vdW-DF2 too, in cells and meshes of their own, and each method has one cutoff for them and the slab. Atoms count as bonded within 1.22 times the sum of their covalent radii plus 0.1 Å, and hollows of different stacking aren't told apart.", "search": "The learned potential PET-MAD began 18 scans and 40 guesses with the bonds half made, and refined the lowest, which it also tried at 24 other places. Another learned potential climbed from 32 copies of the lowest tops. DFT tried 3 of the lowest paths, and a lower one may exist. Moves between sites and conformers are taken to be faster than the step. One calculator jumped between all these structures, which is the likely cause of any warning on its trajectory's energy.", "known_errors": ["Against 15 barriers of small molecules on Ru, Rh, Ir and NiAl, derived from measurements (three are those of functionals that match molecular beams, one of them RPBE), the mean absolute error was 0.41 eV (46% of the mean size) in rev-vdW-DF2, 0.50 (55%) in r²SCAN+rVV10, 0.35 (39%) in optB88-vdW and 0.16 (18%) in RPBE. On average rev-vdW-DF2 put the 7 from the gas 0.56 eV (77%) too low, the 5 splittings on the surface 0.29 eV (31%) too low and the 3 recombinations 0.28 eV (22%) too high. In rev-vdW-DF2, 29 differences between them of over 0.2 eV (0.87 on average) were 58% off, and 86% had the right sign. So rev-vdW-DF2 missed our pass mark (0.2 eV and 25%, with differences under 50% off and 85% right in sign). RPBE met it. Trends between faces are barely tested. No measured case had a halogen, a precursor or a large ligand, or was on Mo or a silicide.", "A random 162 steps were searched again on PET-MAD alone, about three times as hard and from another seed. In rev-vdW-DF2 its top was over 0.1 eV lower (about 14% of a typical barrier) in 24, and that much higher in 11. Only 10 of the lower ones were converged saddles that lead to the products, and those were at most 0.5 eV lower.", "As a test of the program alone, VASP made r²SCAN+rVV10 single points on the same structures for 1099 steps of smaller fragments without spin. Its barriers differed from our DFT code's by a mean 0.004 eV (0.6% of their mean size), and by at most 0.03."], "outcome": "The top is a saddle that was converged on DFT's forces, with a negative curvature along its mode. DFT relaxations from its two sides gave the structures before and after it. Those could stop at 0.05 eV/Å, so either may be a shelf and no true minimum.", "top_above_the_reactants_eV": {"rev-vdW-DF2": 1.24, "r²SCAN+rVV10": 1.37, "optB88-vdW": 1.23, "RPBE": 1.36, "range": "0.14 eV, 11% of their mean size (0.14 eV without RPBE)"}, "top_above_the_free_molecule_eV": {"rev-vdW-DF2": -0.64, "r²SCAN+rVV10": -0.65, "optB88-vdW": -0.63, "RPBE": 0.31, "range": "0.96 eV, 172% of their mean size (0.02 eV without RPBE)", "signs": "differ, but only by RPBE's"}, "reaction_energy_eV": {"rev-vdW-DF2": -1.08, "r²SCAN+rVV10": -1.19, "optB88-vdW": -1.07, "RPBE": -0.92, "range": "0.27 eV, 25% of their mean size (0.12 eV without RPBE)", "signs": "agree"}, "rates": {"about": "By transition-state theory, at kT/h over the highest in free energy of the top and the two sides, with no tunnelling, diffusion or count of equivalent paths. Where two fragments meet, a constant is per site, and is to be multiplied by both coverages. The adsorbate's atoms vibrate harmonically on a rigid slab, with imaginary modes and those under 50 cm⁻¹ raised to that, which understates the entropy of what is loosely bound.", "°C": [200, 300, 400], "forward": {"rev-vdW-DF2_zero_point_change_to_the_top_eV": -0.14, "rev-vdW-DF2_prefactor_over_the_top_at_300_°C_per_s": "2.0e+13", "log10_rate_constant_per_s": {"rev-vdW-DF2": [1.5, 3.7, 5.2], "r²SCAN+rVV10": [0.1, 2.5, 4.2], "optB88-vdW": [1.5, 3.7, 5.2], "RPBE": [0.2, 2.6, 4.3], "range": [1.4, 1.2, 1.0], "range_without_RPBE": [1.4, 1.2, 1.0]}}, "backward": {"rev-vdW-DF2_zero_point_change_to_the_top_eV": -0.01, "rev-vdW-DF2_prefactor_over_the_top_at_300_°C_per_s": "1.4e+13", "log10_rate_constant_per_s": {"rev-vdW-DF2": [-11.4, -7.1, -4.1], "r²SCAN+rVV10": [-14.1, -9.3, -5.9], "optB88-vdW": [-11.4, -7.0, -4.0], "RPBE": [-11.0, -6.8, -3.8], "range": [3.1, 2.5, 2.1], "range_without_RPBE": [2.7, 2.3, 1.9]}}, "from_the_gas": {"about": "Of an ideal gas that is trapped at every collision, and then either leaves or takes this step, on 15 sites a nm².", "collisions_per_site_and_s_at_10_Pa": [15000.0, 14000.0, 13000.0], "log10_chance_per_collision": {"rev-vdW-DF2": [0.0, 0.0, 0.0], "r²SCAN+rVV10": [0.0, 0.0, 0.0], "optB88-vdW": [0.0, 0.0, -0.1], "RPBE": [-7.2, -6.6, -6.2], "range": [7.2, 6.6, 6.2], "range_without_RPBE": [0.0, 0.0, 0.1]}}}, "in_rev-vdW-DF2": {"apart": {"CH2NH*": "C to 1 Si; N to 2 Hf", "CH2*": "C to 2 Hf and 1 Si", "NH*": "N to 2 Hf and 1 Si"}, "along_the_path": {"before": {"eV_against_the_top_on_the_structures_mesh": -1.05, "parting_C1–N4_Å": 1.44, "bonded": "C to 2 Hf; N to 2 Hf"}, "top": {"eV_against_the_top_on_the_structures_mesh": 0.0, "parting_C1–N4_Å": 2.07, "bonded": "C to 2 Hf; N to 2 Hf and 1 Si"}, "after": {"eV_against_the_top_on_the_structures_mesh": -1.7, "parting_C1–N4_Å": 3.21, "bonded": "C to 2 Hf and 1 Si; H to 1 Hf; N to 2 Hf and 1 Si"}}, "at_the_top": {"bonds_to_the_slab_Å": {"C1–Hf(s)": [2.33, 2.43], "N4–Hf(s)": [2.15, 2.18], "N4–Si(s)": [2.33]}, "own_bonds_Å": {"C1–H2": 1.1, "C1–H3": 1.1, "N4–H5": 1.02}, "bader_charge_e": -1.39, "bader_charges_e": {"C1": -0.58, "H2": 0.01, "H3": 0.04, "N4": -1.24, "H5": 0.38}, "work_function_eV": {"clean": 4.4, "with_it": 4.15}, "d_band_centre_of_the_bonded_atoms_when_clean_eV": 1.4, "largest_move_of_a_slab_atom_Å": 0.35, "wavenumbers_cm-1": "555i 160 225 325 397 456 540 634 679 863 882 1299 2913 3003 3414", "structure_Å": "C1 0.00 0.00 1.22; H2 0.62 0.44 2.01; H3 -0.75 -0.69 1.65; N4 1.28 -1.60 0.89; H5 1.67 -1.53 1.83; Hf(s) 1.49 -0.16 -0.70; Hf(s) -1.34 1.14 -0.31; Hf(s) 0.94 -3.34 -0.37; Si(s) 3.38 -2.13 0.03"}}, "notes": ["No barrier was sought between the gas and its adsorbed state."], "run_times": ["a search for a fragment's poses with the learned potential PET-MAD (53 atoms): 119 s on 16 vCPUs (Intel Xeon).", "a search for a step's saddles with the learned potential PET-MAD (53 atoms): 330 s on 16 vCPUs (Intel Xeon).", "rev-vdW-DF2 search for a saddle and its ends in our DFT code, with the learned potential PET-MAD choosing the steps (53 atoms): 922 s on 16 vCPUs (Intel Xeon).", "rev-vdW-DF2 relaxation of a slab in our DFT code (48 atoms): 69 s on 16 vCPUs (Intel Xeon).", "rev-vdW-DF2 single point on a slab in our DFT code, with a search for lower electronic states, 3 runs (48 to 53 atoms): 25 to 248 s each on 16 vCPUs (AMD EPYC, Intel Xeon).", "r²SCAN+rVV10 single point on a slab in our DFT code, with a search for lower electronic states, 2 runs (48 to 53 atoms): 90 to 212 s each on 16 vCPUs (AMD EPYC, Intel Xeon).", "optB88-vdW single point on a slab in our DFT code, with a search for lower electronic states, 2 runs (48 to 53 atoms): 50 to 93 s each on 16 vCPUs (AMD EPYC, Intel Xeon).", "RPBE single point on a slab in our DFT code, with a search for lower electronic states, 2 runs (48 to 53 atoms): 24 to 33 s each on 16 vCPUs (AMD EPYC).", "searches for saddles and their ends with a learned potential, and not DFT (53 atoms): 16 s on one shared H100.", "rev-vdW-DF2 force constants of an adsorbate by finite differences in our DFT code (53 atoms): 1,030 s on 16 vCPUs (Intel Xeon)."]}